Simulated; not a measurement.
{"subject": "Diffusion of one Zn adatom on Si(111), with one F on each top Si atom", "series": ["Adatoms on Si(111), with one F on each top Si atom, in which the adatom changes"], "substrate": "The cell has F₉H₉Si₅₄ and one adatom, in 11.53 × 11.53 Å at 120°, and is 25.6 Å high. The slab was cut from the bulk crystal, with 3 bilayers and an H-capped back. The lowest bilayer and its H are held. Its lattice constants are r²SCAN+rVV10's. The full, ordered layer is an idealised ending. The clean slab was relaxed in each semilocal method, also from one random shake, which found nothing lower by over 0.02 eV.", "method": {"r²SCAN+rVV10": "Plane-wave PAW in the DFT code, with a cutoff of 570 eV (the middle of a smooth one), 2 × 2 k-points centred on Γ, Gaussian smearing of 0.01 eV extrapolated to zero, and a dipole correction. Spin is collinear, with a free moment. Each site and saddle is converged to 0.03 eV/Å on DFT's own forces, and each saddle's DFT curvature along its path is negative or nearly zero, unless a doubt says otherwise. Forces had an SCF tolerance of 1e-6 eV an atom, which is looser than the default. Each energy had the default, and the program's search for lower electronic states.", "rev-vdW-DF2": "Converged in the same way in the same cell, with a cutoff of 510 eV. Its points began at r²SCAN+rVV10's, and it had no search of its own for other sites or paths.", "PBEsol": "Converged in the same way in the same cell, with a cutoff of 510 eV. Its points began at r²SCAN+rVV10's, and it had no search of its own for other sites or paths.", "HSE06+D3(BJ)": "Single points on r²SCAN+rVV10's structures, at 510 eV, with the search for lower electronic states. D3 has its published weights, under which its coefficients can jump along a path, so the barriers are HSE06's without it. Only each route's highest saddle was repeated.", "search": "The learned potential PET-MAD-S v1.6.0, corrected to this case's 12 r²SCAN+rVV10 points, proposed the structures. From 8 unlike places it found 2 sites and traced 1 path between sites. Exchange with the surface's atoms isn't covered. Every energy here is DFT's, but which sites a saddle joins, and the stability of each point in other directions, rest on that corrected potential. Two uncorrected potentials also relaxed starts on and between the surface's caps, and gave no new low site. Routes that stop at a minimum beneath the surface weren't sought.", "left_out": "The energies have no zero-point or thermal part, and no spin–orbit coupling. The cell is neutral, and the surface has no defects but those named."}, "known_errors": ["Against 87 measured barriers on flat faces, mostly of metals, r²SCAN+rVV10's median error is 26% (0.08 eV), more often too high than too low, which misses our mark of 20%. Between cases that share an adatom or a substrate and differ by over 0.1 eV, it has the right order in 169 of 186 pairs, with a mean error of 47% of the mean difference. The measurements have errors too, and those of different laboratories sometimes differ severalfold. Only 9 of them aren't on metals (Ge(001), Si(001), TiO2(110), graphene), and there the median error is 31% (0.09 eV), or 26% in PBEsol.", "Against 26 measured adsorption energies of metal atoms, nearly all on metals, r²SCAN+rVV10's median error is 26% (0.53 eV; always guessing the measured median gives 15%), and it binds too strongly in 21. That misses our mark of 10%.", "A harder search from other starts, begun on another potential, was made for 19 random cases of this sort (4 slower ones, on the less symmetric faces above all, had not ended, and may do worse). It changed 1 of 18 barriers by over 0.03 eV (+0.12 eV), and 3 more had a value in only one of the searches. Rearranged structures are only met by chance, and it met one over 0.1 eV below the usual search's lowest in 4 of those cases. In one its lowest site was 0.1 eV (3%) lower.", "Thicker or wider slabs of this sort weren't tried with an adatom."], "meanings": "An adsorption energy is from the clean slab and the free atom, and is negative where the atom binds. A barrier for hopping is the highest saddle on the lowest route that was found from the adatom's lowest site to a copy of it, less that site's energy. A structure counts as rearranged, and not as a site, if an atom of the slab has left its place, or if the adatom lies over 2 Å below where it would touch the slab from above (by covalent radii). The capping F isn't counted in that height, so a site may lie between the caps or under them. At a site no such F has come off the slab.", "energies_eV": {"barrier for hopping, in the easiest direction": {"r²SCAN+rVV10": 0.014, "rev-vdW-DF2": 0.01, "PBEsol": 0.01, "HSE06": 0.006}, "adsorption energy": {"r²SCAN+rVV10": -0.091, "rev-vdW-DF2": -0.099, "PBEsol": -0.032, "HSE06+D3(BJ)": -0.189}}, "agreement_between_methods": ["The barrier for hopping spans 0.008 eV among these 4 methods, or 80% of their mean size.", "The adsorption energy spans 0.157 eV among these 4 methods, or 153% of their mean size.", "They agree on the sign of each energy that more than one of them gives."], "beyond_DFT": "RPA single points on r²SCAN+rVV10's structures put the easiest hop's saddle +0.01 eV from the site. They take PBEsol's orbitals without spin, a cutoff of 570 eV, a screening cutoff of 300 eV and the same k-mesh, and their convergence in those wasn't tested.", "rates_per_second": {"about": "At 25, 100, 250 and 400 °C, for crossing one copy of that saddle from the site that its barrier counts from, by transition-state theory with no tunnelling or recrossing. The prefactors haven't been checked against measurements, and an error of 0.1 eV in a barrier changes a rate 49-fold at 25 °C and 5.6-fold at 400 °C.", "hopping, in the easiest direction": {"prefactor": "6.2e12, 7.8e12, 1.1e13, 1.4e13 (assumed to be kT/h, so these rates may be tenfold off or more)", "note": "The barrier is under 3 kT from 25 °C in r²SCAN+rVV10, rev-vdW-DF2, PBEsol and HSE06. The motion is then no longer by separate hops, and the rate is only a scale.", "r²SCAN+rVV10": "3.6e12, 5.0e12, 8.0e12, 1.1e13", "rev-vdW-DF2": "4.2e12, 5.7e12, 8.7e12, 1.2e13", "PBEsol": "4.2e12, 5.7e12, 8.7e12, 1.2e13", "HSE06": "4.9e12, 6.5e12, 9.5e12, 1.3e13", "fastest_over_slowest": "1.4, 1.3, 1.2, 1.1"}}, "routes_in_r²SCAN+rVV10": {"barrier for hopping, in the easiest direction": "Routes of this height span the whole plane. On the corrected potential one of them has 2 moves, of 2.2 and 2.2 Å, and advances by (-1.9, 3.3) Å."}, "sites_and_saddles_in_r²SCAN+rVV10": {"lowest site": {"nearest_neighbours_A": "3 F at 3.35", "height_over_the_clean_slab's_outermost_atom_A": 2.48, "most_displaced_atom_of_the_slab": "F, by 0.03 Å", "adatom's_Bader_charge_e": 0.06, "adatom's_Hirshfeld_moment_muB": 0.0, "highest_filled_and_lowest_empty_level_at_the_sampled_k_points_from_the_vacuum_eV": {"r²SCAN+rVV10": [-6.21, -5.49], "HSE06+D3(BJ)": [-6.29, -5.43]}, "atoms_around_the_adatom_A": "Zn 0.00 0.00 0.00; F 0.00 2.24 -2.48; F 1.95 -1.13 -2.48; F -1.95 -1.13 -2.48; Si 0.00 2.22 -4.08; Si 1.92 -1.12 -4.08; Si -1.93 -1.12 -4.08"}, "saddle of the hop": {"energy_over_the_lowest_site_eV": 0.014, "nearest_neighbours_A": "1 F at 3.14, 1 F at 3.36", "height_over_the_clean_slab's_outermost_atom_A": 2.58, "most_displaced_atom_of_the_slab": "F, by 0.06 Å", "adatom's_Bader_charge_e": 0.05, "adatom's_Hirshfeld_moment_muB": 0.0, "highest_filled_and_lowest_empty_level_at_the_sampled_k_points_from_the_vacuum_eV": {"r²SCAN+rVV10": [-6.2, -5.51], "HSE06+D3(BJ)": [-6.28, -5.45]}, "adatom's_rough_share_of_the_motion_along_the_path": 1.0, "atoms_around_the_adatom_A": "Zn 0.00 0.00 0.00; F -0.84 -1.57 -2.59; F 1.13 1.84 -2.58; F -2.73 1.81 -2.58; F 3.04 -1.52 -2.58; Si -0.81 -1.53 -4.20"}}, "clean_surface": {"band_edges_on_a_Γ_centred_3x3_mesh_from_the_vacuum_eV": {"r²SCAN+rVV10": [-6.69, -5.53], "HSE06+D3(BJ)": [-7.07, -5.48]}, "the_same_at_the_k_points_of_the_adatom's_runs,_which_can_miss_the_edges": {"r²SCAN+rVV10": [-6.69, -5.53], "HSE06+D3(BJ)": [-7.07, -5.47]}}, "free_atom": {"moment_muB": {"r²SCAN+rVV10": 0.0, "rev-vdW-DF2": 0.0, "PBEsol": 0.0, "HSE06+D3(BJ)": 0.0}}, "run_times": ["r²SCAN+rVV10 relaxation of a clean slab (72 atoms): 74 s on 16 vCPUs (AMD EPYC).", "search for sites and paths on the learned potential PET-MAD-S v1.6.0 (73 atoms): 61 s on 8 vCPUs (AMD EPYC).", "r²SCAN+rVV10 single points that steer the search in the DFT code, 4 runs (73 atoms): 9 to 15 s each on one H100.", "search for sites and paths on the learned potential PET-MAD-S v1.6.0, corrected to the DFT points so far, 2 runs (73 atoms): 173 to 268 s each on 8 vCPUs (AMD EPYC, Intel Xeon).", "r²SCAN+rVV10 points that settle a minimum, and its search for lower states, in the DFT code, 2 runs (73 atoms): 31 to 49 s each on one H100.", "r²SCAN+rVV10 points that settle a saddle, and its search for lower states, in the DFT code (73 atoms): 40 s on one H100.", "search for sites between the caps, on the learned potential PET-MAD-S v1.6.0 (73 atoms): 89 s on 16 vCPUs (AMD EPYC).", "search for sites between the caps, on the learned potential PET-OMat-S v1.0.0 (73 atoms): 52 s on 16 vCPUs (AMD EPYC).", "r²SCAN+rVV10 single point of a clean slab, with the search for lower states, in the DFT code (72 atoms): 52 s on 16 vCPUs (AMD EPYC).", "r²SCAN+rVV10 states of a free atom in the DFT code (1 atoms): 24 s on 8 vCPUs (AMD EPYC).", "r²SCAN+rVV10 single point of a clean slab, for its band edges, in the DFT code (72 atoms): 9 s on one H200.", "r²SCAN+rVV10 single points for the adatom's vibrations in the DFT code, 2 runs (73 atoms): 15 to 16 s each on one H100.", "rev-vdW-DF2 relaxation of a clean slab, 2 runs (72 atoms): 16 to 64 s each on 16 vCPUs (AMD EPYC).", "rev-vdW-DF2 single point of a clean slab, with the search for lower states, in the DFT code (72 atoms): 41 s on 16 vCPUs (AMD EPYC).", "rev-vdW-DF2 states of a free atom in the DFT code (1 atoms): 20 s on 8 vCPUs (AMD EPYC).", "rev-vdW-DF2 points that settle a minimum, and its search for lower states, in the DFT code, 2 runs (73 atoms): 20 to 25 s each on one H100.", "rev-vdW-DF2 points that settle a saddle, and its search for lower states, in the DFT code (73 atoms): 32 s on one H100.", "PBEsol relaxation of a clean slab, 2 runs (72 atoms): 12 to 57 s each on 16 vCPUs (AMD EPYC).", "PBEsol single point of a clean slab, with the search for lower states, in the DFT code (72 atoms): 44 s on 16 vCPUs (AMD EPYC).", "PBEsol states of a free atom in the DFT code (1 atoms): 13 s on 8 vCPUs (AMD EPYC).", "PBEsol points that settle a minimum, and its search for lower states, in the DFT code, 2 runs (73 atoms): 22 s each on one H100.", "PBEsol points that settle a saddle, and its search for lower states, in the DFT code (73 atoms): 28 s on one H100.", "HSE06+D3(BJ) single point of a clean slab, with the search for lower states, in the DFT code (72 atoms): 25 s on one H200.", "HSE06+D3(BJ) states of a free atom in the DFT code (1 atoms): 50 s on 8 vCPUs (AMD EPYC).", "HSE06+D3(BJ) single point of a clean slab, for its band edges, in the DFT code (72 atoms): 13 s on one H200.", "HSE06+D3(BJ) single points, with the search for lower states, in the DFT code (73 atoms): 39 s on one H100.", "RPA single points on PBEsol's orbitals in the DFT code (73 atoms): 4,106 s on one H100."]}